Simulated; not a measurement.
{"formula": "Sr2MgSbO6", "space_group": "Fm-3m", "property": "optical response and colour of a metal", "method": {"name": "r²SCAN", "program": "dft", "known_error": "In our tests on 21 metals, its reflectance near 633 nm missed the measured one by 4 percentage points in the median, but by 19 to 28 in copper, TiN and AuAl₂, and in an earlier test by 38 in VN."}, "notes": ["The spectrum is that of independent particles, without local fields or spin–orbit coupling. The free electrons' damping isn't calculated, but taken as 0.1 eV. The transitions between bands are smeared by 0.1 eV, and their lifetimes, which would smooth peaks and dips, are left out.", "A reflectance is a flat surface's at normal incidence, and the colour is that of its mirror reflection in daylight. They and ε are means over polarisations. The film is free-standing and has that mean ε, and the sunlight is AM1.5G. The sphere is far smaller than the wavelength, and a value for a range is a mean over photon energy. The dip is the lowest clear local minimum from 390 to 750 nm, and its place is only rough.", "These are the figures of the magnetic order that is given, and can change much with that order. The plasma energy and colour can be far off if the moments are false.", "The lowest plasmon is taken as the first energy at which ε₁ rises through zero with an ε₂ under 2, or under 5 if that zero is sharp. The strongest peak of energy loss can lie far higher.", "The remaining notes are on the crystal's structure and ground state.", "r²SCAN can give a metal moments that are too large, or that the real one lacks, and can choose the wrong order."], "caution": "The crystal's structure or ground state is in some doubt; see the notes after the results.", "structure": {"cell": {"a": 7.991}, "sites": [["Sr", "8c", 0.25, 0.25, 0.25], ["Mg", "4a", 0, 0, 0], ["Sb", "4b", 0.5, 0.5, 0.5], ["O", "24e", 0.2545, 0, 0]], "relaxed_in": "r²SCAN", "starting_structure": "a calculated one from the Open Quantum Materials Database"}, "values": {"unscreened_plasma_energy_of_free_electrons_eV": 1.93, "lowest_plasmon_eV": 1.25, "interband_onset_eV": null, "width_of_clear_window_above_plasmon_eV": 0.0, "reflectance_percent": {"450 nm": 5, "550 nm": 3, "633 nm": 1, "650 nm": 1}, "permittivity_at_633_nm": {"ε1": 1.3, "ε2": 0.29}, "dip_in_reflectance": {"wavelength_nm": 630, "reflectance_percent": 1}, "interband_ε2": {"0.5 eV": 8.5, "0.75 eV": 3.9, "1 eV": 1.8, "1.25 eV": 1.3, "1.5 eV": 1.7, "2 eV": 0.18, "3 eV": 0.03, "5 eV": 0.08}, "colour_CIELAB": {"L*": 18, "a*": -5, "b*": -15, "C*": 16}, "sunlight_absorbed_by_an_opaque_piece_percent": 80, "daylight_through_a_10_nm_film_percent": 99, "absorption_of_a_small_sphere_in_water_um2_per_um3": {"400 to 700 nm": 1.1, "700 to 1350 nm": 19}, "mean_interband_ε2_from_800_to_2500_nm": 2.9}, "ground_state": {"method": "r²SCAN", "program": "dft", "energy_above_hull_meV_per_atom": 38, "magnetic_order": "ferromagnetic", "kind_of_order_is_decided_in_this_method": false}, "notes_on_the_results": {"notes": ["With the transitions between bands, the lowest plasmon lies at 1.25 eV, where the mean ε₁ rises through zero and ε₂, with the free electrons' part, is 1.4.", "Up to 8 eV, the mean ε₂ of the transitions between bands has a local peak of 2.1 at 1.4 eV. It is already over 1 at 0.3 eV, the lowest energy that is looked at, so no onset is given. But it falls under 1 higher up. Counting only energies below 5 eV, it stays there longest from 1.57 eV, and that stretch ends at 6.55 eV. It is over 1 at the plasmon, so no clear window, in which it would stay under 1, opens there.", "Between 0.5 and 5 eV, a small sphere of it in water absorbs with its most prominent peak at 0.96 eV, where its cross-section for each volume is 40 μm² per μm³ and ε is −2.9 + 2.4i. The sphere's plasmon needs ε₁ near −3.5 and a small ε₂.", "The remaining notes are on the crystal's structure and ground state.", "The magnetic order is undecided, since the lowest states are too close to rank with confidence.", "The crystal's carriers and moments are those of holes in its anions' p bands. A functional without exact exchange spreads such holes too far, and so can a hybrid on the same symmetric structure. A real crystal would probably trap them, on single anions or in bonds between two, and not be a magnetic metal."]}, "run_times": {"this_property": ["r²SCAN single point with independent-particle optics (10 atoms, 9×9×9 k-mesh, 92 bands, k·p interpolation between the k-points, spin-polarised): 45 s on 4 vCPUs (AMD EPYC)."]}}